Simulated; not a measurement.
{"material": "amorphous Ge₆Te₇₈Se₁₆", "family": "selector and phase-change alloys", "design": {"base": "Te", "second": "Se", "second_percent": 16, "third": "Ge", "third_percent": 6, "fourth": null, "fourth_percent": 0}, "nominal_atomic_percent": {"Ge": 6.0, "Se": 16.0, "Te": 78.0}, "method": "One cell of this glass. A learned potential (a NEP) made a melt of about 100 atoms at 1400 K. The DFT code then cooled it on r²SCAN+rVV10's own forces, from 1200 to 300 K at 14 K/ps under 0.3 GPa, at Γ, with large-core PAW datasets, a cutoff of 300 eV, a smearing of 0.15 eV, steps of 10 fs and a loose convergence of the electrons. It then relaxed the atoms and the volume at 0 K, with its usual datasets. One cell's values scatter about the glass's. The load was chosen to bring six trial glasses near their measured densities when a learned potential cooled them. So fast a quench leaves more disorder than a real glass has, and the composition may really crystallise or unmix. The DFT code calculated the cells in r²SCAN+rVV10 at Γ, without spin. A cell counts as relaxed if no force is over 0.15 eV/Å. A learned potential proposes how the ions follow a strain or a field, and directions in which it slides are pinned. That can leave one cell's modulus a fifth too high. The moduli are Voigt's averages, an upper bound. Neighbours are counted within 0.4 Å of the sum of their covalent radii but not across four-membered rings, and their means are over the atoms. The mean bond length averages each kind of bond's median. The formation energy is from the elements' crystals, in the same build and at the same cutoff but on their own k-meshes, with no correction. The electrons' responses are plain r²SCAN's. ε∞ and the Born charges are by perturbation theory, on a shifted 2×2×2 mesh. The spectrum is the DFT code's, of independent electrons on a 2×2×2 mesh, with the empty bands raised by HSE06's shift. Tauc's line is fitted where α is 100,000 to 400,000 per cm. The index is at 1550 nm, from that spectrum alone. The index leaves out the defects' absorption, below the Tauc gap or under 0.25 eV in r²SCAN. From that cut up to the foot of the range of Tauc's fit, or to 0.2 eV above the cut if that is higher, ε₂ is capped by a curve of Tauc's form, (1 − cut/E)², which is scaled to meet the spectrum there, so that ε₂ falls to zero with no step. That shape is a choice. The cut, and the share of ε₂ that the cap keeps, are the whole glass's. A nearly gapless cell's index can be a fifth from the others'. In plain r²SCAN this cell's gap is 0.69 eV at Γ, but 0.48 eV on the spectrum's mesh, so a gap at Γ overstates its band gap.", "check_against_measurements": "None of these values has been checked against measurements.", "atoms_in_the_cell": {"Ge": 6, "Se": 16, "Te": 78}, "density_g_per_cm3": 5.412, "youngs_modulus_gpa": null, "mean_coordination": 2.34, "mean_bond_length_angstrom": 2.723, "formation_energy_ev_per_atom": 0.073, "static_dielectric_constant": 27.861, "refractive_index": 4.202, "tauc_gap_ev": 0.76, "bulk_modulus_gpa": null, "shear_modulus_gpa": null, "electronic_dielectric_constant": 15.501, "hse06_gap_between_levels_at_gamma_ev": 0.978, "failures": [], "structure_relaxed_by_dft": {"cubic_cell_side_angstrom": 15.291, "positions_angstrom": {"Ge": [[7.647, 4.432, 5.091], [11.819, 12.488, 12.935], [3.972, 4.952, 5.452], [14.491, 6.218, 15.082], [3.339, 7.691, 8.297], [10.046, 5.869, 3.007]], "Se": [[6.536, 0.664, 7.423], [5.697, 7.869, 8.477], [4.805, 6.965, 4.604], [8.583, 10.318, 7.761], [5.65, 3.226, 5.378], [5.598, 12.138, 12.368], [10.899, 2.619, 9.951], [10.241, 6.728, 5.288], [9.579, 7.648, 1.603], [6.341, 15.204, 11.584], [9.519, 12.891, 13.404], [8.506, 4.053, 2.907], [12.21, 5.009, 2.555], [13.392, 5.123, 8.739], [14.846, 4.126, 0.87], [10.18, 3.25, 14.297]], "Te": [[13.726, 8.005, 1.597], [10.387, 10.629, 4.03], [12.597, 10.077, 12.41], [12.337, 14.853, 7.563], [8.947, 6.231, 9.699], [8.423, 5.774, 12.36], [2.999, 14.671, 3.924], [7.321, 6.98, 5.448], [8.954, 3.257, 6.977], [2.443, 13.563, 10.706], [12.024, 2.752, 3.781], [0.734, 0.352, 9.982], [7.292, 2.256, 11.454], [11.243, 7.712, 9.447], [3.922, 0.563, 1.587], [2.643, 12.052, 3.155], [0.218, 1.946, 6.385], [0.075, 0.398, 2.421], [6.853, 11.057, 3.012], [1.363, 6.999, 13.808], [6.974, 13.937, 3.761], [7.401, 9.353, 14.53], [5.119, 11.8, 8.365], [12.469, 13.693, 10.677], [15.231, 7.811, 10.326], [0.096, 3.798, 4.362], [14.103, 15.129, 4.864], [4.689, 10.986, 4.701], [12.404, 6.205, 13.498], [5.623, 9.793, 10.271], [4.652, 10.654, 14.532], [6.289, 3.509, 0.22], [14.617, 13.203, 7.479], [3.107, 1.923, 9.775], [2.162, 12.344, 14.746], [8.103, 14.319, 8.64], [3.065, 6.267, 0.546], [2.533, 8.508, 10.693], [13.843, 11.719, 1.606], [8.04, 11.331, 11.732], [11.339, 4.633, 6.367], [8.238, 1.636, 15.275], [4.49, 2.773, 13.44], [0.449, 10.189, 0.3], [13.094, 2.297, 8.289], [12.412, 12.12, 5.227], [12.846, 1.315, 1.491], [4.674, 15.18, 13.634], [13.075, 8.973, 6.289], [9.019, 12.553, 6.591], [6.664, 8.119, 1.676], [1.852, 3.331, 15.227], [10.352, 10.351, 9.669], [2.809, 5.156, 7.783], [14.604, 10.474, 4.533], [0.445, 7.394, 3.486], [2.128, 9.151, 6.547], [0.083, 4.984, 10.354], [4.237, 5.233, 11.481], [5.727, 3.756, 9.685], [2.393, 11.398, 8.205], [0.809, 11.959, 12.19], [0.91, 1.926, 12.854], [14.463, 6.522, 5.817], [4.013, 0.305, 7.624], [6.176, 7.304, 12.861], [3.825, 8.828, 1.523], [9.806, 11.513, 1.442], [13.914, 3.282, 12.242], [11.656, 1.311, 13.669], [13.306, 13.595, 14.81], [14.249, 11.461, 9.675], [10.985, 14.117, 1.719], [2.733, 3.521, 3.674], [9.465, 15.068, 4.027], [10.351, 0.507, 11.226], [11.378, 8.583, 14.5], [6.26, 14.475, 0.977]]}}, "notes_on_the_results": {"why_null": "Values of youngs_modulus_gpa, bulk_modulus_gpa and shear_modulus_gpa that aren't known to be sound are left out."}, "run_times": ["melt and quench on a learned NEP in LAMMPS, and an anneal on PET-MAD-S 1.6, of which only 4 hot melts are used here, 6 runs (100 atoms): 830 to 1,167 s each on 4 vCPUs (AMD EPYC).", "r²SCAN+rVV10 dynamics in the DFT code, for one of a quench's four stages, 16 runs (100 atoms): 179 to 266 s each on one H100.", "r²SCAN+rVV10 relaxation, 4 runs (100 atoms): 262 to 588 s each on 8 vCPUs (AMD EPYC).", "r²SCAN optical spectrum and HSE06 levels in the DFT code, 4 runs (100 atoms): 139 to 535 s each on 16 vCPUs (AMD EPYC, Intel Xeon).", "r²SCAN+rVV10 elastic constants in the DFT code, with the ions' moves proposed by the learned potential PET-MAD-S 1.6, 4 runs (100 atoms): 207 to 589 s each on 16 vCPUs (AMD EPYC, Intel Xeon).", "r²SCAN response to a field in the DFT code, 3 runs (100 atoms): 24 to 43 s each on one H100.", "r²SCAN+rVV10 force constants in the DFT code, along moves proposed by the learned potential PET-MAD-S 1.6, 3 runs (100 atoms): 135 to 188 s each on 16 vCPUs (AMD EPYC)."]}